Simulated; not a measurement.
{"formula": "BiInS3", "space_group": "P2_1/m", "property": "point defect", "of": {"defect": "In vacancy"}, "method": {"name": "r²SCAN+rVV10 supercell at one k-point, searched from several starting structures in PBEsol, corrected for its size, and set against HSE06's band edges", "program": "VASP 6.6.1, with our DFT code for the band edges and the permittivity, and pydefect 0.10.1 for the correction", "known_error": "This sort of defect wasn't checked systematically, but donors' levels deeper than 0.1 eV were 0.4 eV from measured ones on average, and anion vacancies' 0.6 eV; formation energies were 0.5 eV off for Schottky and Frenkel pairs, nearly all in halides, and a like calculation of neutral oxygen vacancies was 0.8 eV off."}, "notes": ["Charges from +3 to −3 were calculated, in a supercell of 50 atoms whose images lie 10.2 Å apart. There, at one mean-value k-point, away from Γ, VASP relaxed 40 defect structures with PBEsol, and then, with r²SCAN+rVV10, the best at each charge that the defect held. A relaxation stops, often at its first step in the second functional, once it is predicted to gain under 4 meV more in the first or 8 meV in the second, and that gain is counted. One that runs out of steps may have up to 50 meV left. The size correction (after Kumagai and Oba) uses a static permittivity of 14 to 48 by axis.", "At a charge of −1 or above, the vacancy's holes can bond the anions around it in many ways. So further starting structures brought those anions together, or moved one towards the empty site. The most promising new structures, if any, were also relaxed in r²SCAN+rVV10, and count where it finds them clearly lower. A still lower one isn't ruled out.", "The remaining notes are on the crystal's structure and ground state.", "Without spin–orbit coupling, the gap in r²SCAN+rVV10 of a compound of Pb, Bi or Po can be far wider than the real one, as it is in PbTe and Bi₂Te₃.", "With spin–orbit coupling a gap in r²SCAN+rVV10 is usually too narrow, so it needn't be nearer the real one than the gap without."], "caution": "Some of these results are doubtful; see the notes after them.", "structure": {"cell": {"a": 6.535, "b": 3.887, "c": 9.791, "beta": 92.66}, "sites": [["Bi", "2e", 0.1092, 0.25, 0.3512], ["In", "2e", 0.7436, 0.25, 0.9946], ["S", "2e", 0.0713, 0.25, 0.851], ["S", "2e", 0.4269, 0.25, 0.1474], ["S", "2e", 0.748, 0.25, 0.4799]], "relaxed_in": "r²SCAN+rVV10", "starting_structure": "a calculated one from the Materials Project"}, "values": {"host_band_gap_eV": 1.97, "stable_charges": [3, 1, -3], "further_charges_may_be_stable": true, "transition_levels": [{"charges": "+3/+1", "above_valence_band_eV": 0.36, "below_conduction_band_eV": 1.61}, {"charges": "+1/-3", "above_valence_band_eV": 0.9, "below_conduction_band_eV": 1.06}], "formation_energy_with_fermi_level_at_valence_band_top_eV": {"+3": 0.12, "+1": 0.84, "-1": 2.9, "-3": 4.45}, "formation_energy_with_fermi_level_in_mid_gap_eV": 1.5, "growth_for_these_energies": {"favours_the_defect": "most", "chemical_potentials_from_elements_at_0_K_eV": {"In": -1.95}, "in_equilibrium_with": ["the phases into which the crystal would decompose, in its place", "elemental S", "solid Bi₂S₃ from the Materials Project", "solid Bi₃In₅S₁₂ from the Materials Project"]}, "opposite_growth": {"chemical_potentials_from_elements_at_0_K_eV": {"In": -1.01}, "in_equilibrium_with": ["the phases into which the crystal would decompose, in its place", "solid Bi₂S₃ from the Materials Project", "solid Bi₃In₅S₁₂ from the Materials Project", "solid Bi₃In₄S₁₀ from the Materials Project"], "adds_to_formation_energy_eV": 0.94}}, "ground_state": {"method": "r²SCAN+rVV10", "program": "our DFT code", "energy_above_hull_meV_per_atom": 29, "magnetic_order": "none"}, "notes_on_the_results": {"notes": ["Aligned by the mean electrostatic potential, HSE06's valence-band top lies 0.27 eV below r²SCAN+rVV10's, and its conduction-band bottom 0.12 eV above r²SCAN+rVV10's, whose gap is 1.58 eV with the supercell's settings. These values leave out spin–orbit coupling, which narrows the ground state's gap by 0.50 eV. Unless it is said below, a deep level stays put while those edges move, so its depth changes by that edge's shift.", "The level (+3/+1) takes more than one electron at once, and there the charge +2 lies at most 0.36 eV higher (which is what a free hole adds to the charge of +1), so the size of any negative U isn't known. The level (+1/−3) takes more than one electron at once (negative U), and there the charge 0 lies 1.06 eV higher by a hydrogen-like estimate, −1 lies 0.26 eV higher and −2 lies 0.39 eV higher with its hole self-trapped (and its self-interaction taken out).", "At a charge of −3, its 6 nearest S (at first 2.61 to 2.71 Å away) move about 0.15 Å outwards. At a charge of +1, one S atom nearby moves 2.4 Å, into the empty site, and then has 2 S at 2.10 Å. At a charge of +3, one S atom nearby moves 2.9 Å, into the empty site, and then has 3 S at 2.09 Å.", "At a charge of −1 it or the atoms near it can rearrange, but the best such structure that was found misses being stable by 0.26 eV where it comes nearest: one S atom nearby moves 1.3 Å towards the site, and then has 1 S at 2.08 Å.", "These energies put the crystal 23 meV per atom above its competing phases of other formulas, which is within the functional's error, so it is taken as level with them, which narrows the chemical potentials' range or fixes them.", "The following capture's numbers are only for information, and aren't settled, since one of its two states is never stable. At a charge of −2 the defect can capture an electron from the conduction-band bottom, which frees 1.46 eV. The atoms then move, by 3.7 amu^½ Å in mass-weighted distance, and give 0.40 eV to phonons, so the emission peaks at 1.05 eV. Of that relaxation, 0.19 eV is the correction for the cell's size, mostly for the ions' polarisation beyond it. The motion and its forces are only those within the cell. By the forces that set off that motion, the phonons' mean energy is 23 meV, and so the Huang–Rhys factor is 18. That makes the band 0.23 eV wide at half its height in the cold, and 0.35 eV at 300 K. The two states' parabolas cross 0.68 eV up, which is the classical barrier to capture without light. Any error in HSE06's gap passes into these energies. This capture is at the level (−2/−3), 0.51 eV above the valence-band top and 1.46 eV below the conduction-band bottom. That isn't among the levels above, since the state at a charge of −2 misses being stable by 0.39 eV where it comes nearest. In that state the hole traps itself. 63% of its orbital is on one S. The S's 2 bonds to In, of 2.51 to 2.55 Å, lengthen by between 0.06 and 0.09 Å, and its bond to Bi, of 2.81 Å, lengthens by 0.24 Å.", "With the Fermi level at the valence-band top, the formation energy is 3.94 eV at a charge of −2. By these runs that charge is never stable.", "With the Fermi level less than 0.48 eV below the conduction-band bottom its energy is below zero, so it would form until it had pushed the Fermi level back.", "At a charge of +3 it has in effect become S on In's site beside a vacancy of S. No barrier to that change was calculated, so a plain vacancy may persist, with other levels. Only the nearest neighbours are listed, so longer bonds may be left out.", "The remaining notes are on the crystal's structure and ground state.", "The crystal lies 29 meV per atom above another structure of this formula, one built by analogy with a form of InSbS₃, in space group Pnma."]}, "run_times": {"this_property": ["Our DFT code, r²SCAN single point, 2 runs (10 atoms): 7 s (36 k-points) and 39 s (150 k-points) on 4 vCPUs.", "Our DFT code, r²SCAN single point with band energies (10 atoms, 36 k-points, bands at 102 k-points): 7 s on 16 vCPUs (Intel Xeon).", "Our DFT code, r²SCAN single point with band energies, 4 runs (10 atoms): from 8 s (72 k-points, bands at 4 k-points) to 15 s (36 k-points, bands at 46 k-points) on 4 vCPUs (Intel Xeon), summing to 48 s.", "Our DFT code, HSE06 single point with band energies (10 atoms, 36 k-points, bands at 5 k-points): 73 s on 16 vCPUs (AMD EPYC).", "Our DFT code, r²SCAN DFPT Γ-point phonons, permittivity and Born charges with their ground state (10 atoms, 60 k-points, further k-points of its own for the field's response): 84 s on 4 vCPUs (AMD EPYC 9R45).", "pydefect, finite-size charge corrections, 52 runs: 2 to 6 s each on 4 vCPUs, summing to 2.1 min.", "Its runs, timed or not, include those on the perfect crystal, and any on an element, but not those behind its hull of competing phases."]}}